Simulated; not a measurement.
{"formula": "La7Co2Bi3", "space_group": "Cmmm", "property": "orbital make-up of the electronic states", "method": {"name": "r²SCAN+rVV10, with Löwdin's projections of the states", "program": "our DFT code", "known_error": "In our tests on 61 crystals, our DFT code and VASP agreed within 0.05 eV on a centre and 1 point on a share nine times in ten, but another choice of orbitals often changes a share by 10 to 60% of itself, and typically moves a centre by 0.1 eV, or by 0.3 for an early metal's d and 0.7 for a metal's p."}, "notes": ["Our DFT code projects the states on free atoms' orbitals, made orthogonal by Löwdin's method, and our own script averages over energy, so counts and shares are approximate.", "A shell's centre is the mean energy of the middle 80% of its filled states, over all its element's atoms, and its marks are the means around their 10% and 90% points. Its count includes its share of the bonds, so a formally empty shell has one too.", "Energies are from the Fermi level, and states are counted down to −12 eV, or −17 for La 5d, Bi 6s and Bi 6p. A shell may have gaps between its marks, so its centre is a mean and needn't be a level. Weight in a distant band can pull a mark far out, and the centre too.", "Densities of states are of both spins, and are converged to about 5%, except beside narrow peaks and in dips. Those at the Fermi level are averaged over about 0.1 eV, so beside a steep edge they take in its tail.", "The rest of the states lies in shells that aren't named, such as most elements' outer s, or in no orbital, as between the atoms. Most metals' empty p shells aren't projected on, so their neighbours' counts and shares take in part of that weight.", "The d shell of La is wide enough to take in part of the neighbours' states, so its weight in the filled states and at the Fermi level can be too high.", "The f shell of La is empty in the free atom, so its count is mixed in from other states, and its weight in the filled states and at the Fermi level depends much on the projection.", "These states are calculated without spin–orbit coupling, which would split Bi 6p.", "The remaining notes are on the crystal's structure and ground state.", "r²SCAN puts the magnetic metals Cr, Fe and Co too low in energy beside many of their compounds, so one that has been made can seem unstable, most of all where that element is among its competing phases."], "caution": "The crystal's structure or ground state is in some doubt; see the notes after the results.", "values": {"filled_shells": {"La 5d": {"electrons_per_atom": 2.2, "centre_eV": -2.12, "lower_mark_eV": -4.2, "upper_mark_eV": -0.3}, "La 4f": {"electrons_per_atom": 0.2, "centre_eV": -1.65, "lower_mark_eV": -2.8, "upper_mark_eV": -0.3}, "Co 3d": {"electrons_per_atom": 7.9, "centre_eV": -2.39, "lower_mark_eV": -3.1, "upper_mark_eV": -1.5}, "Bi 6s": {"electrons_per_atom": 1.7, "centre_eV": -10.86, "lower_mark_eV": -11.1, "upper_mark_eV": -10.6}, "Bi 6p": {"electrons_per_atom": 3.7, "centre_eV": -2.44, "lower_mark_eV": -3.4, "upper_mark_eV": -1.5}}, "states_at_the_fermi_level_per_eV_per_atom": 0.63, "mean_states_per_eV_per_atom_in_ranges_from_the_fermi_level": {"−1.5 to 0 eV": 0.5, "−0.3 to 0 eV": 0.6, "0 to 0.3 eV": 0.75, "0 to 1.5 eV": 1.26}, "shares_at_the_fermi_level_percent": {"La 5d": 69, "La 4f": 8, "Co 3d": 7, "Bi 6p": 4, "the rest": 12}, "states_at_the_fermi_level_per_eV_per_atom_of_its_element": {"La 5d": 0.74, "La 4f": 0.089, "Co 3d": 0.27, "Bi 6s": 0.01, "Bi 6p": 0.095}}, "structure": {"cell": {"a": 5.234, "b": 27.595, "c": 4.977}, "sites": [["La", "2a", 0, 0, 0], ["La", "4i", 0, 0.2057, 0], ["La", "4i", 0, 0.3994, 0], ["La", "4j", 0, 0.0995, 0.5], ["Co", "4i", 0, 0.1005, 0], ["Bi", "2c", 0.5, 0, 0.5], ["Bi", "4j", 0, 0.3105, 0.5]], "relaxed_in": "r²SCAN+rVV10", "starting_structure": "a calculated one from the Alexandria database"}, "ground_state": {"method": "r²SCAN+rVV10", "program": "our DFT code", "energy_above_hull_meV_per_atom": 77, "magnetic_order": "ferromagnetic", "kind_of_order_is_decided_in_this_method": false}, "notes_on_the_results": {"notes": ["Within 1.5 eV of the Fermi level the density of states, per eV and atom and averaged over about 0.1 eV, is highest (2.48) at the upper end of that range. Within 1.5 eV of the Fermi level it is lowest (0.31) at −1.05 eV.", "The remaining notes are on the crystal's structure and ground state.", "The magnetic order is undecided, since a rougher run with opposed spins, which are slight within the atomic spheres, ended near or below parallel spins and wasn't followed up. DFT often gives a metal weak moments that the real one lacks, so this one's may not be real."]}, "run_times": {"this_property": ["Our DFT code, r²SCAN+rVV10 single point with density of states (12 atoms, 7×7×7 k-mesh, 13×13×13 k-mesh for the density of states, spin-polarised): 4.2 min on 16 vCPUs (AMD EPYC)."]}}